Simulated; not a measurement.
{"formula": "Ca2LaAg2Sn2", "space_group": "R-3m", "property": "plasma frequency and Fermi velocity", "method": {"name": "r²SCAN", "program": "The DFT code and BoltzTraP2 26.3.1", "known_error": "In our tests on 28 metals, its plasma frequencies missed the measured ones by 13% in the median and were mostly too high, most of all in the magnets Fe and FeSn, at 1.7 and 2.6 times the measured."}, "notes": ["BoltzTraP2 interpolated the bands from 132 irreducible k-points. The sums over the Fermi surface are at 300 K, without spin–orbit coupling. The plasma frequency is Drude's, unscreened. All electrons are taken to have one mean free path λ, which isn't calculated. Correlations that make electrons heavier are left out."], "values": {"plasma_frequency_eV": 2.32, "rms_fermi_velocity_1e5_m_per_s": 3.91, "resistivity_times_mean_free_path_1e-16_ohm_m2": 37.1, "lowest_plasma_frequency_eV": 2.15, "highest_plasma_frequency_eV": 2.63, "resistivity_times_mean_free_path_along_best_axis_1e-16_ohm_m2": 30.2, "resistivity_times_mean_free_path_along_worst_axis_1e-16_ohm_m2": 41.9}, "structure": {"cell": {"a": 4.842, "c": 28.39}, "sites": [["Ca", "6c", 0, 0, 0.1296], ["La", "3a", 0, 0, 0], ["Ag", "6c", 0, 0, 0.4069], ["Sn", "6c", 0, 0, 0.2579]], "relaxed_in": "r²SCAN", "starting_structure": "a calculated one from the Alexandria database"}, "ground_state": {"method": "r²SCAN", "program": "dft", "energy_above_hull_meV_per_atom": 82, "magnetic_order": "none"}, "notes_on_the_results": {"notes": ["The plasma frequency is 2.15 eV in the ab plane and 2.63 along c, with a root mean square of 2.32. On their own k-mesh, these sums have 0.37 states per eV and atom at the Fermi level.", "The resistivity times λ is 41.9 × 10⁻¹⁶ Ω m² in the ab plane and 30.2 along c, with a harmonic mean of 37.1."]}, "run_times": {"this_property": ["r²SCAN single point with band energies, 2 runs (7 atoms, 256 k-points): 26 s (bands at 50 k-points) and 46 s (bands at 132 k-points) on 4 vCPUs (Intel Xeon).", "r²SCAN single point with band energies (7 atoms, 256 k-points, bands at 320 k-points): 21 s on 16 vCPUs (Intel Xeon).", "BoltzTraP2, band interpolation and Boltzmann transport, 2 runs (7 atoms, 4 bands): 2 s (50 irreducible k-points) and 3 s (132 irreducible k-points) on 4 vCPUs (Intel Xeon).", "Together these used 11 vCPU-minutes."]}}